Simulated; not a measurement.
{"material": "amorphous C₅₈Si₄₂ at 2.608 g/cm³", "nominal_atomic_percent": {"C": 58.0, "Si": 42.0}, "how_its_cells_were_made": "Learned potentials (NEPs) cooled 6 melts of about 100 atoms (starting temperature 3400 to 4300 K) at 7.4 to 9.5 K/ps, at the stated density. Of several coolings of each, the amorphous one of lowest energy was annealed by the learned potential PET-MAD. The amorphous ones were 1 from NEP89 and 5 from the NEP fitted to PBEsol. VASP, in r²SCAN+rVV10 without spin, then relaxed each glass's atoms at 0 K. Springs hindered gas molecules from forming while it was hot. The density is an input. So fast a quench leaves far more dangling bonds than a real film has, and the composition may really crystallise or unmix.", "cell": "Number 3 of 6. One cell's values scatter about the glass's.", "atoms_in_the_cell": {"C": 58, "Si": 42}, "structure": {"method": "A learned potential's quench, last relaxed in r²SCAN+rVV10 by our DFT code.", "cubic_cell_side_angstrom": 10.611, "positions_angstrom": {"C": [[9.6, 8.53, 0.92], [5.06, 3.1, 8.56], [1.76, 8.05, 1.63], [2.16, 4.02, 6.37], [1.24, 0.41, 1.69], [4.33, 8.79, 9.3], [2.45, 9.29, 5.52], [8.01, 8.96, 8.97], [6.34, 1.31, 5.19], [1.38, 2.18, 9.54], [10.27, 4.41, 1.08], [3.22, 1.3, 6.89], [1.39, 8.14, 5.23], [6.63, 5.1, 3.18], [6.98, 3.51, 2.98], [6.4, 8.69, 1.08], [1.86, 6.81, 4.5], [3.44, 5.3, 2.56], [2.57, 0.17, 1.96], [5.44, 1.38, 2.11], [5.28, 9.2, 8.41], [3.99, 0.5, 10.34], [4.63, 6.14, 5.32], [9.64, 3.88, 6.46], [9.91, 9.91, 3.42], [1.86, 3.78, 7.89], [4.49, 8.08, 2.64], [8.26, 4.4, 8.87], [9.48, 6.84, 3.81], [0.13, 6.21, 9.34], [5.72, 6.23, 8.33], [5.73, 10.59, 8.04], [5.68, 7.69, 1.7], [6.87, 1.11, 10.47], [0.74, 3.76, 3.83], [2.57, 6.68, 7.6], [4.11, 3.23, 4.2], [10.17, 6.91, 8.0], [0.31, 1.24, 5.58], [2.89, 5.85, 10.24], [8.86, 9.08, 6.19], [8.1, 6.34, 0.63], [7.5, 8.51, 6.02], [8.24, 3.8, 5.7], [0.7, 2.91, 8.59], [0.22, 5.65, 1.7], [3.85, 9.31, 5.46], [10.25, 3.09, 1.58], [6.95, 8.31, 4.7], [10.33, 2.82, 3.08], [5.32, 3.43, 7.01], [7.63, 5.31, 5.97], [0.69, 9.54, 7.73], [3.86, 9.72, 10.36], [2.73, 2.97, 1.31], [7.81, 0.94, 4.63], [8.32, 1.46, 7.57], [5.65, 4.43, 0.5]], "Si": [[7.74, 6.29, 4.37], [0.07, 0.98, 3.74], [3.76, 1.42, 1.36], [9.0, 5.47, 7.33], [7.95, 10.08, 3.41], [8.03, 8.22, 0.12], [5.32, 1.31, 9.3], [6.19, 4.53, 9.3], [0.26, 9.37, 1.8], [4.96, 8.03, 4.55], [1.04, 2.12, 0.77], [9.29, 5.22, 10.22], [6.53, 10.59, 1.4], [10.11, 8.52, 4.7], [4.8, 5.02, 3.83], [6.46, 2.76, 1.22], [5.6, 2.24, 3.73], [1.17, 7.86, 7.19], [0.61, 3.27, 5.63], [9.06, 0.53, 6.06], [3.69, 2.94, 5.99], [2.81, 5.88, 5.92], [6.94, 2.52, 6.48], [9.62, 8.76, 7.95], [3.28, 9.12, 1.5], [7.5, 0.23, 8.77], [2.84, 7.01, 2.86], [5.79, 5.35, 6.63], [1.79, 5.43, 8.77], [6.65, 8.02, 7.91], [1.6, 0.1, 6.57], [4.79, 0.24, 6.37], [2.61, 3.68, 3.06], [0.43, 5.7, 3.61], [3.94, 6.93, 8.94], [3.7, 4.63, 0.81], [9.42, 6.98, 1.84], [3.04, 2.43, 8.55], [8.41, 2.85, 3.98], [6.49, 5.88, 1.45], [1.23, 6.7, 0.39], [9.38, 2.99, 8.09]]}}, "density": {"method": "It's an input.", "g_per_cm3": 2.61}, "pressure": {"method": "The static pressure at that density, in r²SCAN+rVV10 by our DFT code.", "known_error": "It was within 1.5 GPa of VASP's in 19 films. It depends on the quench, and isn't a prediction of a deposited film's stress.", "caution": "Some of these results are doubtful; see the notes after them.", "gpa": -12.7, "notes_on_the_results": {"caution": ["At this density the quenched network is strongly stretched, so the values below aren't those of a film that is free of stress."]}}, "thermal_conductivity": {"method": "Calculated by the harmonic theory of Allen and Feldman, in r²SCAN+rVV10 without spin, by our plane-wave PAW DFT code. That relaxed the cell's atoms again at its volume, to 0.003 eV/Å, and found its force constants by perturbation theory, at 500 eV and the k-point (¼, ¼, ¼). They were interpolated to 4×4×4 wavevectors, with the long-ranged forces of the Born charges. A mode's diffusivity sums its couplings to the others by the heat flux, and we gave that sum's delta function a Gaussian's standard deviation of 1.8 meV, which is four spacings of the lower half of the modes. The modes have Bose–Einstein statistics, and the structure is frozen at every temperature. Anharmonicity, the long free paths of sound waves, any electrons' heat and a film's interfaces are left out.", "known_error": "It failed its check, and can read far too low. For 17 films of silicon nitride, silicon and carbon at room temperature, it gave a median 0.7 of the measured value, and 0.4 to 1.0 for eight in ten. It told them apart no better than one constant does. Hydrogenated silicon came out at a third of the measured value, and a bulk diamond-like carbon at under a tenth. Three carbon films read 0.8 to 1.5 at room temperature, and 0.4 to 0.9 at 100 K.", "cautions": ["Some of these results are doubtful; see the notes after them."], "at_300_k_w_per_m_k": 1.27, "along_x_y_and_z_at_300_k_w_per_m_k": [1.27, 1.3, 1.23], "by_temperature_w_per_m_k": {"100 K": 0.513, "150 K": 0.811, "200 K": 1.02, "250 K": 1.17, "300 K": 1.27, "400 K": 1.39, "500 K": 1.46, "600 K": 1.5}, "notes_on_the_results": {"cautions": ["In this cell, halving or doubling the Gaussian changes the value at 300 K by 13%.", "In this cell, halving or doubling the Gaussian changes the value at 100 K by 27%."]}}, "dielectric_response": {"method": "Perturbation theory in r²SCAN+rVV10 by our DFT code, on a shifted 2×2×2 mesh, with the ions' part from the harmonic modes at Γ. One soft mode can dominate that part in a cell.", "known_error": "These weren't checked against measurements, and defect levels in a quenched cell's gap can inflate them. In 16 cells the electronic constant was a median 7% above that of a method in VASP, and the static one 11%.", "electronic_dielectric_constant": 8.64, "static_dielectric_constant": 13.3, "mean_born_charges_e": {"C": -1.93, "Si": 2.66}}, "run_times": ["r²SCAN+rVV10 relaxation, perturbation theory with a field and Allen–Feldman sums in our DFT code (100 atoms): 538 s on 16 vCPUs (AMD EPYC)."]}